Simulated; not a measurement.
{"formula": "RbAuBr3", "space_group": "C2/m", "property": "Seebeck coefficient against doping and temperature", "of": {"carriers": "electrons"}, "method": {"name": "Boltzmann equation at a constant relaxation time, on r²SCAN's bands with spin–orbit coupling and without rVV10", "program": "The DFT code and BoltzTraP2 26.3.1", "known_error": "In our tests on 18 doped crystals with gaps under 1 eV in r²SCAN, it missed 76 measured coefficients by 24 μV/K in the median, and nine in ten by under 100."}, "notes": ["BoltzTraP2 interpolated the bands from 715 k-points that symmetry leaves distinct, and misses further points near the edges by about 1 meV.", "The undoped values hang on the gap, and the coefficient above all on the assumption that electrons and holes have the same relaxation time. At 300 K they hold only for a perfect crystal, since a real one's defects can outnumber so few carriers.", "Each mass is that of one parabolic band with as many electrons and the same conductivity or Seebeck coefficient. Those are of the electrons alone, and count the undoped crystal's own among them.", "While one sign of carrier conducts, the coefficient depends on how the relaxation time changes with energy, and not on its length. The second set of values has scattering in proportion to the density of states, which in doped crystals missed measurements by more, nearly always falling short, and sometimes had the wrong sign.", "The highest power factor is sought among the dopings of 10¹⁷ to 10²¹ per cm³ that give the coefficient the carriers' own sign, and leave the Fermi level within 0.5 eV of the gap.", "Doping only moves the Fermi level in the static crystal's bands, which is crude at 10²¹ per cm³. Phonon drag and polarons are left out, and whether the crystal can be so doped or so heated isn't calculated."], "caution": "Some of these results are doubtful; see the notes after them.", "structure": {"cell": {"a": 12.751, "b": 7.342, "c": 8.022, "beta": 120.32}, "sites": [["Rb", "4i", 0.2656, 0, 0.7676], ["Au", "2a", 0, 0, 0], ["Au", "2d", 0, 0.5, 0.5], ["Br", "4i", 0.279, 0, 0.3467], ["Br", "8j", 0.0308, 0.2382, 0.8082]], "relaxed_in": "r²SCAN+rVV10", "starting_structure": "a measured one from the Crystallography Open Database"}, "values": {"net_doping_per_cm3": [1e+18, 1e+19, 1e+20, 1e+21], "seebeck_coefficient_microvolt_per_K": {"300 K": [-446, -248, -69, -21], "600 K": [-225, -300, -122, -39], "900 K": [-90, -183, -162, -54]}, "seebeck_coefficient_with_scattering_by_density_of_states_microvolt_per_K": {"300 K": [-431, -234, -53, 9], "600 K": [-312, -284, -95, 26], "900 K": [-210, -232, -123, 26]}, "seebeck_coefficient_by_axis_microvolt_per_K": {"best conducting": {"300 K": [-444, -246, -66, -16], "600 K": [-304, -301, -118, -31], "900 K": [-157, -220, -156, -43]}, "second": {"300 K": [-452, -254, -75, -28], "600 K": [-104, -301, -134, -51], "900 K": [-10, -133, -178, -68]}, "third": {"300 K": [-443, -299, -141, -54], "600 K": [586, 392, -233, -114], "900 K": [447, 465, -69, -147]}}, "conductivity_over_relaxation_time_1e18_per_ohm_m_s": {"300 K": [0.15, 1.5, 12, 54], "600 K": [0.33, 1.3, 11, 52], "900 K": [1.6, 2.0, 9.8, 49]}, "conductivity_over_relaxation_time_by_axis_1e18_per_ohm_m_s": {"best conducting": {"300 K": [0.34, 3.3, 27, 94], "600 K": [0.64, 2.8, 24, 91], "900 K": [3.1, 4.1, 20, 86]}, "second": {"300 K": [0.12, 1.2, 10, 68], "600 K": [0.32, 1.1, 9.7, 64], "900 K": [1.7, 2.0, 9.0, 59]}, "third": {"300 K": [7.4e-05, 0.00072, 0.011, 0.51], "600 K": [0.016, 0.0041, 0.017, 0.56], "900 K": [0.12, 0.079, 0.034, 0.59]}}, "undoped_seebeck_coefficient_microvolt_per_K": {"300 K": -208, "600 K": -107, "900 K": -77}, "undoped_seebeck_coefficient_with_scattering_by_density_of_states_microvolt_per_K": {"300 K": -232, "600 K": -250, "900 K": -205}, "undoped_seebeck_coefficient_by_axis_microvolt_per_K": {"best conducting": {"300 K": -494, "600 K": -224, "900 K": -146}, "second": {"300 K": 145, "600 K": 42, "900 K": 6}, "third": {"300 K": 854, "600 K": 562, "900 K": 445}}, "undoped_conductivity_over_relaxation_time_1e18_per_ohm_m_s": {"300 K": 0.0025, "600 K": 0.28, "900 K": 1.6}, "undoped_conductivity_over_relaxation_time_by_axis_1e18_per_ohm_m_s": {"best conducting": {"300 K": 0.0043, "600 K": 0.51, "900 K": 3.0}, "second": {"300 K": 0.0029, "600 K": 0.3, "900 K": 1.7}, "third": {"300 K": 0.0002, "600 K": 0.022, "900 K": 0.13}}, "undoped_carriers_of_each_sign_per_cm3": {"300 K": 1e+16, "600 K": 1.4e+18, "900 K": 9.7e+18}, "fermi_level_above_the_conduction_band_bottom_eV": {"300 K": [-0.08, -0.02, 0.09, 0.44], "600 K": [-0.17, -0.08, 0.07, 0.42], "900 K": [-0.17, -0.13, 0.04, 0.4]}, "conductivity_mass_in_electron_masses": {"300 K": [0.19, 0.19, 0.23, 0.52], "600 K": [0.22, 0.22, 0.25, 0.54], "900 K": [0.26, 0.26, 0.29, 0.58]}, "seebeck_mass_in_electron_masses": {"300 K": [0.69, 0.67, 0.51, 0.71], "600 K": [0.57, 0.56, 0.5, 0.66], "900 K": [0.53, 0.53, 0.51, 0.61]}, "highest_power_factor_over_relaxation_time_1e10_W_per_m_K2_s": {"300 K": 11, "600 K": 19, "900 K": 26}, "doping_at_that_power_factor_per_cm3": {"300 K": 2e+19, "600 K": 5e+19, "900 K": 1e+20}, "seebeck_coefficient_at_that_power_factor_microvolt_per_K": {"300 K": -174, "600 K": -173, "900 K": -157}, "gap_of_these_bands_eV": 0.39}, "ground_state": {"method": "r²SCAN+rVV10", "program": "dft", "energy_above_hull_meV_per_atom": 0, "magnetic_order": "none"}, "notes_on_the_results": {"notes": ["The undoped crystal's own electrons and holes change the coefficient by 10 μV/K or more up to 10¹⁹ per cm³ at 600 K and up to 10¹⁹ at 900 K, and the second set's often at heavier doping and lower temperature too. Those values hang on the gap, and on giving electrons and holes the same relaxation time. r²SCAN usually makes a gap too narrow. HSE06 gives these bands a gap of 0.76 eV.", "The bands have a gap of 0.39 eV, against a gap of 0.43 eV without spin–orbit coupling.", "Within 0.3 eV of their bottom, the conduction bands have minima at the zone-boundary point k = (0.5, 0.5, 0) (one valley). Here k is in the reciprocal axes of the conventional cell. Valleys with a barrier of under 15 meV between them count as one.", "The values without an axis are for grains of all orientations side by side. In so low a symmetry the axes are the conductivity's principal ones, which are found anew at each doping and temperature. It can conduct under 5% as well along the third as it does at best, so the coefficient there is of little use, and a few carriers of the other sign can set it.", "The remaining notes are on the crystal's structure and ground state.", "In r²SCAN+rVV10, a gap as narrow as this crystal's is often half the real one, or less."]}, "run_times": {"this_property": ["r²SCAN single point, 2 runs (10 atoms): 6 s (3×3×3 k-mesh) and 13 s (120 k-points) on 4 vCPUs (AMD EPYC).", "r²SCAN single point with band energies (10 atoms, 72 k-points, bands at 115 k-points): 12 s on 16 vCPUs (AMD EPYC).", "r²SCAN single point with band energies, 2 runs (10 atoms, 72 k-points): 10 s (bands at 11 k-points) and 12 s (bands at 20 k-points) on 4 vCPUs (AMD EPYC).", "r²SCAN+SOC single point with band energies, 4 runs (10 atoms, 60 k-points): from 13 s (bands at 37 k-points) to 63 s (bands at 266 k-points) on 16 vCPUs, summing to 2.8 min.", "BoltzTraP2, band interpolation and Boltzmann transport (10 atoms, 6 bands, 715 irreducible k-points): 23 s on 4 vCPUs (AMD EPYC).", "BoltzTraP2, band interpolation and search for valleys (10 atoms, 6 bands, 715 irreducible k-points): 18 s on 4 vCPUs (AMD EPYC).", "Together these used 53 vCPU-minutes."]}}